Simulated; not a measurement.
{"material": "amorphous Sc₀.₇Ca₀.₃O₁.₃₅ on 4H-SiC", "family": "amorphous insulators on GaN and silicon carbide", "design": {"channel": "4H-SiC", "host": "Sc", "guest": "Ca", "share": 0.3, "nitrogen": 0}, "what": "one periodic stack of amorphous Sc₀.₇Ca₀.₃O₁.₃₅ and 4H-SiC(0001), with two interfaces", "formula": "Ca13Sc30C120H24O70Si120", "method": "Quenched from the melt with the learned potential PET-MAD, and partly relaxed in r²SCAN with the channel's inner planes held. The barriers use this stack's line-up, HSE06 edges for the channel, and dielectric-dependent PBE0 edges for the vibrating glass. The channel is two mirrored halves, whose backs are capped with hydrogen and face each other across a gap.", "check_against_measurements": {"summary": "Barriers for holes were compared with 18 photoemission values from three groups, mostly of simple oxides on GaN. A change of insulator within one group's values was 0.63 eV off, against 1.03 eV for predicting no change, but among the metal oxides alone it was hardly better than predicting no change. Barriers for electrons failed the same check (1.6 eV off, no better than no change), and oxynitrides, the interface's own dipole and the other properties are unchecked.", "properties": {"barrier for holes": {"bar": "missed, with an error in a change of 0.63 eV, where 0.5 was allowed and predicting no change gives 1.03", "least_change_taken_as_resolved": "0.65 eV"}}, "failed": {"barrier for electrons": "an error in a change of 1.63 eV, against a bar of 0.50 and 1.60 for predicting no change"}}, "known_limit": "Against 12 measured cases on GaN and SiC, ten of this method's conduction edges were within about 0.8 eV, as often high as low. MgO's was about 3 eV too low, and that of an oxide of Al and Ti 1.5 eV too high. So a change in the barrier for electrons between insulators was no better than predicting none.", "caveats": ["By our own rule, a cell is partly crystallised if its cations' strongest Bragg peak is over half a perfect crystal's. Glassy ones have 0.15 to 0.4 of it, and some lie between.", "The hybrid's gaps of these glasses can miss those of real films by about 2 eV either way. Silica's is 9.9 eV against a measured 8.9 (Afanas'ev and Stesmans, 2000), and MgO's barriers on GaN are 2.3 eV for holes and 0.1 for electrons, against a measured 1.2 and 2.8 (Supardan and colleagues, 2019)."], "quench_ps": 13.8, "partly_crystallised": false, "strongest_bragg_peak_of_the_cations": 0.224, "barriers_ev": {"electrons": 0.42, "holes": 2.201}, "r2scan_gap_at_one_k_point_ev": 2.119, "largest_force_left_ev_angstrom": 0.485, "structure_from_learned_potential": {"lattice_angstrom": [[9.228, 5.328, 0.0], [-9.228, 5.328, 0.0], [0.0, 0.0, 46.611]], "sites_fractional": [["Si", 0.0037, 0.5084, 0.5869], ["Si", 0.1689, 0.8421, 0.5889], ["Si", 0.002, 0.0124, 0.5873], ["Si", 0.1714, 0.3447, 0.588], ["Si", 0.3373, 0.6788, 0.5883], ["Si", 0.3404, 0.1746, 0.5893], ["Si", 0.5056, 0.5097, 0.5885], ["Si", 0.6693, 0.8416, 0.5875], ["Si", 0.5019, 0.0064, 0.588], ["Si", 0.6685, 0.3404, 0.5873], ["Si", 0.8389, 0.6793, 0.5888], ["Si", 0.8318, 0.1716, 0.5876], ["C", 0.1694, 0.6756, 0.5744], ["C", 0.3354, 0.006, 0.575], ["C", 0.1728, 0.1768, 0.5753], ["C", 0.3372, 0.5098, 0.575], ["C", 0.5027, 0.841, 0.5743], ["C", 0.5025, 0.3408, 0.5744], ["C", 0.6712, 0.6748, 0.5746], ["C", 0.8348, 0.007, 0.5737], ["C", 0.6669, 0.1723, 0.5741], ["C", 0.8363, 0.5088, 0.5749], ["C", 0.0042, 0.8439, 0.5749], ["C", 0.0018, 0.3389, 0.5746], ["Si", 0.1673, 0.6685, 0.534], ["Si", 0.3335, 0.0009, 0.5343], ["Si", 0.1681, 0.1686, 0.5343], ["Si", 0.334, 0.5017, 0.5343], ["Si", 0.5002, 0.8344, 0.5339], ["Si", 0.5, 0.3343, 0.5341], ["Si", 0.6675, 0.6678, 0.5342], ["Si", 0.8334, 0.0009, 0.5337], ["Si", 0.6663, 0.1672, 0.5338], ["Si", 0.8336, 0.5017, 0.5341], ["Si", 0.0006, 0.835, 0.5342], ["Si", 0.0003, 0.334, 0.534], ["C", 0.1667, 0.5, 0.5205], ["C", 0.3333, 0.8333, 0.5205], ["C", 0.1667, 1.0, 0.5205], ["C", 0.3333, 0.3333, 0.5205], ["C", 0.5, 0.6667, 0.5205], ["C", 0.5, 0.1667, 0.5205], ["C", 0.6667, 0.5, 0.5205], ["C", 0.8333, 0.8333, 0.5205], ["C", 0.6667, 1.0, 0.5205], ["C", 0.8333, 0.3333, 0.5205], ["C", 0.0, 0.6667, 0.5205], ["C", 0.0, 0.1667, 0.5205], ["Si", 0.1667, 0.5, 0.4799], ["Si", 0.3333, 0.8333, 0.4799], ["Si", 0.1667, 1.0, 0.4799], ["Si", 0.3333, 0.3333, 0.4799], ["Si", 0.5, 0.6667, 0.4799], ["Si", 0.5, 0.1667, 0.4799], ["Si", 0.6667, 0.5, 0.4799], ["Si", 0.8333, 0.8333, 0.4799], ["Si", 0.6667, 1.0, 0.4799], ["Si", 0.8333, 0.3333, 0.4799], ["Si", 0.0, 0.6667, 0.4799], ["Si", 0.0, 0.1667, 0.4799], ["C", 0.1667, 0.6667, 0.4664], ["C", 0.3333, 0.0, 0.4664], ["C", 0.1667, 0.1667, 0.4664], ["C", 0.3333, 0.5, 0.4664], ["C", 0.5, 0.8333, 0.4664], ["C", 0.5, 0.3333, 0.4664], ["C", 0.6667, 0.6667, 0.4664], ["C", 0.8333, 0.0, 0.4664], ["C", 0.6667, 0.1667, 0.4664], ["C", 0.8333, 0.5, 0.4664], ["C", 0.0, 0.8333, 0.4664], ["C", 0.0, 0.3333, 0.4664], ["Si", 0.1667, 0.6667, 0.4259], ["Si", 0.3333, 0.0, 0.4259], ["Si", 0.1667, 0.1667, 0.4259], ["Si", 0.3333, 0.5, 0.4259], ["Si", 0.5, 0.8333, 0.4259], ["Si", 0.5, 0.3333, 0.4259], ["Si", 0.6667, 0.6667, 0.4259], ["Si", 0.8333, 0.0, 0.4259], ["Si", 0.6667, 0.1667, 0.4259], ["Si", 0.8333, 0.5, 0.4259], ["Si", 0.0, 0.8333, 0.4259], ["Si", 0.0, 0.3333, 0.4259], ["C", 1.0, 0.5, 0.4125], ["C", 0.1667, 0.8333, 0.4125], ["C", 0.0, 0.0, 0.4125], ["C", 0.1667, 0.3333, 0.4125], ["C", 0.3333, 0.6667, 0.4125], ["C", 0.3333, 0.1667, 0.4125], ["C", 0.5, 0.5, 0.4125], ["C", 0.6667, 0.8333, 0.4125], ["C", 0.5, 1.0, 0.4125], ["C", 0.6667, 0.3333, 0.4125], ["C", 0.8333, 0.6667, 0.4125], ["C", 0.8333, 0.1667, 0.4125], ["Si", 1.0, 0.5, 0.3719], ["Si", 0.1667, 0.8333, 0.3719], ["Si", 0.0, 0.0, 0.3719], ["Si", 0.1667, 0.3333, 0.3719], ["Si", 0.3333, 0.6667, 0.3719], ["Si", 0.3333, 0.1667, 0.3719], ["Si", 0.5, 0.5, 0.3719], ["Si", 0.6667, 0.8333, 0.3719], ["Si", 0.5, 1.0, 0.3719], ["Si", 0.6667, 0.3333, 0.3719], ["Si", 0.8333, 0.6667, 0.3719], ["Si", 0.8333, 0.1667, 0.3719], ["C", 0.1667, 0.6667, 0.3583], ["C", 0.3333, 0.0, 0.3583], ["C", 0.1667, 0.1667, 0.3583], ["C", 0.3333, 0.5, 0.3583], ["C", 0.5, 0.8333, 0.3583], ["C", 0.5, 0.3333, 0.3583], ["C", 0.6667, 0.6667, 0.3583], ["C", 0.8333, 0.0, 0.3583], ["C", 0.6667, 0.1667, 0.3583], ["C", 0.8333, 0.5, 0.3583], ["C", 0.0, 0.8333, 0.3583], ["C", 0.0, 0.3333, 0.3583], ["H", 0.1667, 0.6667, 0.3354], ["H", 0.3333, 0.0, 0.3354], ["H", 0.1667, 0.1667, 0.3354], ["H", 0.3333, 0.5, 0.3354], ["H", 0.5, 0.8333, 0.3354], ["H", 0.5, 0.3333, 0.3354], ["H", 0.6667, 0.6667, 0.3354], ["H", 0.8333, 0.0, 0.3354], ["H", 0.6667, 0.1667, 0.3354], ["H", 0.8333, 0.5, 0.3354], ["H", 0.0, 0.8333, 0.3354], ["H", 0.0, 0.3333, 0.3354], ["Si", 0.998, 0.4936, 0.9995], ["Si", 0.1669, 0.8273, 0.0014], ["Si", 0.9975, 0.994, 0.9998], ["Si", 0.1634, 0.3275, 0.0001], ["Si", 0.3306, 0.6598, 0.9981], ["Si", 0.3215, 0.1545, 0.9989], ["Si", 0.498, 0.497, 0.9981], ["Si", 0.6643, 0.8311, 0.998], ["Si", 0.497, 0.0003, 0.9979], ["Si", 0.6665, 0.3303, 0.0075], ["Si", 0.83, 0.6636, 0.9974], ["Si", 0.8366, 0.1614, 0.9987], ["C", 0.1653, 0.6597, 0.0136], ["C", 0.3323, 0.997, 0.0139], ["C", 0.163, 0.1622, 0.014], ["C", 0.3323, 0.4956, 0.0128], ["C", 0.4963, 0.8314, 0.0115], ["C", 0.4957, 0.327, 0.0117], ["C", 0.6634, 0.663, 0.0124], ["C", 0.8311, 0.9949, 0.0134], ["C", 0.6681, 0.1632, 0.0129], ["C", 0.8328, 0.4986, 0.0133], ["C", 0.9979, 0.8277, 0.0131], ["C", 0.998, 0.3289, 0.0135], ["Si", 0.1671, 0.6653, 0.0539], ["Si", 0.333, 0.9993, 0.0539], ["Si", 0.1657, 0.1655, 0.054], ["Si", 0.3335, 0.5001, 0.0535], ["Si", 0.4987, 0.8326, 0.0528], ["Si", 0.4985, 0.3325, 0.0541], ["Si", 0.6661, 0.6668, 0.0531], ["Si", 0.8331, 0.9989, 0.0536], ["Si", 0.6672, 0.1651, 0.0544], ["Si", 0.8342, 0.501, 0.0545], ["Si", 0.9991, 0.8325, 0.0536], ["Si", 1.0, 0.3325, 0.0538], ["C", 0.1667, 0.5, 0.0674], ["C", 0.3333, 0.8333, 0.0674], ["C", 0.1667, 1.0, 0.0674], ["C", 0.3333, 0.3333, 0.0674], ["C", 0.5, 0.6667, 0.0674], ["C", 0.5, 0.1667, 0.0674], ["C", 0.6667, 0.5, 0.0674], ["C", 0.8333, 0.8333, 0.0674], ["C", 0.6667, 1.0, 0.0674], ["C", 0.8333, 0.3333, 0.0674], ["C", 0.0, 0.6667, 0.0674], ["C", 0.0, 0.1667, 0.0674], ["Si", 0.1667, 0.5, 0.108], ["Si", 0.3333, 0.8333, 0.108], ["Si", 0.1667, 1.0, 0.108], ["Si", 0.3333, 0.3333, 0.108], ["Si", 0.5, 0.6667, 0.108], ["Si", 0.5, 0.1667, 0.108], ["Si", 0.6667, 0.5, 0.108], ["Si", 0.8333, 0.8333, 0.108], ["Si", 0.6667, 1.0, 0.108], ["Si", 0.8333, 0.3333, 0.108], ["Si", 0.0, 0.6667, 0.108], ["Si", 0.0, 0.1667, 0.108], ["C", 0.1667, 0.6667, 0.1216], ["C", 0.3333, 0.0, 0.1216], ["C", 0.1667, 0.1667, 0.1216], ["C", 0.3333, 0.5, 0.1216], ["C", 0.5, 0.8333, 0.1216], ["C", 0.5, 0.3333, 0.1216], ["C", 0.6667, 0.6667, 0.1216], ["C", 0.8333, 0.0, 0.1216], ["C", 0.6667, 0.1667, 0.1216], ["C", 0.8333, 0.5, 0.1216], ["C", 0.0, 0.8333, 0.1216], ["C", 0.0, 0.3333, 0.1216], ["Si", 0.1667, 0.6667, 0.1621], ["Si", 0.3333, 0.0, 0.1621], ["Si", 0.1667, 0.1667, 0.1621], ["Si", 0.3333, 0.5, 0.1621], ["Si", 0.5, 0.8333, 0.1621], ["Si", 0.5, 0.3333, 0.1621], ["Si", 0.6667, 0.6667, 0.1621], ["Si", 0.8333, 0.0, 0.1621], ["Si", 0.6667, 0.1667, 0.1621], ["Si", 0.8333, 0.5, 0.1621], ["Si", 0.0, 0.8333, 0.1621], ["Si", 0.0, 0.3333, 0.1621], ["C", 1.0, 0.5, 0.1754], ["C", 0.1667, 0.8333, 0.1754], ["C", 0.0, 0.0, 0.1754], ["C", 0.1667, 0.3333, 0.1754], ["C", 0.3333, 0.6667, 0.1754], ["C", 0.3333, 0.1667, 0.1754], ["C", 0.5, 0.5, 0.1754], ["C", 0.6667, 0.8333, 0.1754], ["C", 0.5, 1.0, 0.1754], ["C", 0.6667, 0.3333, 0.1754], ["C", 0.8333, 0.6667, 0.1754], ["C", 0.8333, 0.1667, 0.1754], ["Si", 1.0, 0.5, 0.2161], ["Si", 0.1667, 0.8333, 0.2161], ["Si", 0.0, 0.0, 0.2161], ["Si", 0.1667, 0.3333, 0.2161], ["Si", 0.3333, 0.6667, 0.2161], ["Si", 0.3333, 0.1667, 0.2161], ["Si", 0.5, 0.5, 0.2161], ["Si", 0.6667, 0.8333, 0.2161], ["Si", 0.5, 1.0, 0.2161], ["Si", 0.6667, 0.3333, 0.2161], ["Si", 0.8333, 0.6667, 0.2161], ["Si", 0.8333, 0.1667, 0.2161], ["C", 0.1667, 0.6667, 0.2296], ["C", 0.3333, 0.0, 0.2296], ["C", 0.1667, 0.1667, 0.2296], ["C", 0.3333, 0.5, 0.2296], ["C", 0.5, 0.8333, 0.2296], ["C", 0.5, 0.3333, 0.2296], ["C", 0.6667, 0.6667, 0.2296], ["C", 0.8333, 0.0, 0.2296], ["C", 0.6667, 0.1667, 0.2296], ["C", 0.8333, 0.5, 0.2296], ["C", 0.0, 0.8333, 0.2296], ["C", 0.0, 0.3333, 0.2296], ["H", 0.1667, 0.6667, 0.2526], ["H", 0.3333, 0.0, 0.2526], ["H", 0.1667, 0.1667, 0.2526], ["H", 0.3333, 0.5, 0.2526], ["H", 0.5, 0.8333, 0.2526], ["H", 0.5, 0.3333, 0.2526], ["H", 0.6667, 0.6667, 0.2526], ["H", 0.8333, 0.0, 0.2526], ["H", 0.6667, 0.1667, 0.2526], ["H", 0.8333, 0.5, 0.2526], ["H", 0.0, 0.8333, 0.2526], ["H", 0.0, 0.3333, 0.2526], ["O", 0.0766, 0.7493, 0.9154], ["O", 0.1648, 0.0728, 0.7951], ["O", 0.824, 0.1644, 0.6225], ["Sc", 0.318, 0.4636, 0.937], ["Sc", 0.9214, 0.4499, 0.8162], ["O", 0.3751, 0.3731, 0.7885], ["O", 0.3035, 0.1375, 0.9645], ["Sc", 0.3207, 0.863, 0.6562], ["O", 0.9007, 0.8375, 0.6806], ["O", 0.3233, 0.7986, 0.8704], ["O", 0.02, 0.0002, 0.9094], ["O", 0.3878, 0.2452, 0.7366], ["Sc", 0.922, 0.9347, 0.7695], ["O", 0.9315, 0.4031, 0.861], ["O", 0.177, 0.8222, 0.9666], ["O", 0.8286, 0.0882, 0.6744], ["O", 0.8517, 0.6953, 0.624], ["O", 0.6275, 0.5483, 0.7493], ["O", 0.5111, 0.5174, 0.6231], ["Sc", 0.5583, 0.0671, 0.8048], ["O", 0.0043, 0.9957, 0.9648], ["Sc", 0.0077, 0.1557, 0.9379], ["Sc", 0.0748, 0.34, 0.8833], ["O", 0.6482, 0.07, 0.7679], ["O", 0.1032, 0.6509, 0.8258], ["Sc", 0.2142, 0.2122, 0.7633], ["Ca", 0.2026, 0.5895, 0.722], ["O", 0.4873, 0.206, 0.804], ["O", 0.6129, 0.8232, 0.6859], ["Ca", 0.0191, 0.7937, 0.7149], ["Ca", 0.6003, 0.9762, 0.7241], ["O", 0.9879, 0.461, 0.7721], ["Sc", 0.8561, 0.2315, 0.7669], ["O", 0.5986, 0.1437, 0.9002], ["Ca", 0.6752, 0.6956, 0.6535], ["O", 0.9939, 0.4937, 0.965], ["Sc", 0.5646, 0.3578, 0.774], ["O", 0.0098, 0.173, 0.7741], ["Ca", 0.6598, 0.0035, 0.9331], ["O", 0.429, 0.2409, 0.6802], ["O", 0.8617, 0.1809, 0.7247], ["Sc", 0.3146, 0.2121, 0.8228], ["Sc", 0.8655, 0.3459, 0.7042], ["O", 0.5856, 0.0377, 0.8467], ["Sc", 0.1827, 0.1206, 0.8848], ["O", 0.9717, 0.5637, 0.7166], ["Sc", 0.9915, 0.2001, 0.649], ["Sc", 0.1698, 0.5357, 0.6476], ["O", 0.3565, 0.1789, 0.6243], ["Sc", 0.8676, 0.5461, 0.7581], ["O", 0.9058, 0.2205, 0.9075], ["O", 0.2005, 0.9283, 0.6818], ["O", 0.6673, 0.8491, 0.6222], ["Ca", 0.6774, 0.6839, 0.9337], ["O", 0.1723, 0.3588, 0.6242], ["O", 0.5011, 0.0074, 0.6237], ["O", 0.247, 0.6838, 0.6784], ["Sc", 0.5375, 0.1911, 0.6517], ["Ca", 0.3548, 0.3556, 0.6521], ["Ca", 0.4941, 0.2036, 0.9376], ["O", 0.5684, 0.5333, 0.6893], ["O", 0.9772, 0.7722, 0.7638], ["Sc", 0.4188, 0.0159, 0.8765], ["O", 0.5074, 0.014, 0.6768], ["O", 0.0345, 0.3835, 0.6756], ["O", 0.6096, 0.8368, 0.8956], ["O", 0.707, 0.3356, 0.6802], ["Sc", 0.5759, 0.3756, 0.7105], ["O", 0.3165, 0.6396, 0.9624], ["Sc", 0.9731, 0.1396, 0.821], ["O", 0.8437, 0.1528, 0.9641], ["Sc", 0.0547, 0.9266, 0.651], ["O", 0.4314, 0.6758, 0.7406], ["O", 0.2895, 0.0649, 0.8518], ["O", 0.1575, 0.3194, 0.965], ["O", 0.4685, 0.5437, 0.9069], ["Sc", 0.1411, 0.6466, 0.942], ["Ca", 0.8413, 0.5106, 0.6486], ["Sc", 0.4266, 0.6736, 0.8848], ["O", 0.6696, 0.3391, 0.6222], ["O", 0.3051, 0.0615, 0.9082], ["Ca", 0.0756, 0.6444, 0.8762], ["O", 0.662, 0.8353, 0.9633], ["Ca", 0.6972, 0.8822, 0.8499], ["O", 0.1977, 0.5448, 0.9041], ["Sc", 0.6493, 0.9704, 0.6534], ["O", 0.191, 0.2837, 0.9096], ["O", 0.0845, 0.0408, 0.7319], ["Sc", 0.9069, 0.0187, 0.7053], ["Sc", 0.1309, 0.9372, 0.937], ["O", 0.3322, 0.6927, 0.6234], ["O", 0.488, 0.4859, 0.963], ["O", 0.1691, 0.8503, 0.6247], ["Sc", 0.7668, 0.1939, 0.8724], ["O", 0.1159, 0.1376, 0.6749], ["O", 0.7098, 0.3474, 0.7402], ["Sc", 0.3231, 0.7437, 0.8298], ["O", 0.369, 0.88, 0.7988], ["O", 0.511, 0.0306, 0.9636], ["Ca", 0.4955, 0.6177, 0.7842], ["O", 0.4634, 0.676, 0.8369], ["Sc", 0.5993, 0.6853, 0.7194], ["Ca", 0.1448, 0.8538, 0.8003], ["O", 0.8454, 0.925, 0.8085], ["O", 0.7622, 0.4729, 0.7965], ["O", 0.8217, 0.6533, 0.9633], ["O", 0.168, 0.2486, 0.8473], ["O", 0.8464, 0.2359, 0.8111], ["O", 0.7761, 0.878, 0.737], ["Sc", 0.2533, 0.1154, 0.7025], ["O", 0.8787, 0.1013, 0.8582], ["O", 0.0119, 0.5148, 0.6221], ["O", 0.0023, 0.0323, 0.6223]]}, "structure_after_r2scan": {"lattice_angstrom": [[9.228, 5.328, 0.0], [-9.228, 5.328, 0.0], [0.0, 0.0, 46.611]], "sites_fractional": [["Si", 0.9993, 0.5025, 0.5875], ["Si", 0.1664, 0.8364, 0.5882], ["Si", 0.9991, 0.0054, 0.5868], ["Si", 0.1681, 0.3378, 0.5871], ["Si", 0.3347, 0.6735, 0.588], ["Si", 0.3377, 0.1682, 0.5884], ["Si", 0.5018, 0.5038, 0.5894], ["Si", 0.6668, 0.8359, 0.5885], ["Si", 0.5, 0.0014, 0.5877], ["Si", 0.6653, 0.3354, 0.5877], ["Si", 0.8358, 0.6735, 0.5894], ["Si", 0.8295, 0.1661, 0.5877], ["C", 0.166, 0.6694, 0.5746], ["C", 0.3335, 0.0006, 0.5746], ["C", 0.1698, 0.1708, 0.575], ["C", 0.335, 0.505, 0.5752], ["C", 0.5012, 0.8363, 0.5745], ["C", 0.5003, 0.3369, 0.5746], ["C", 0.6681, 0.6696, 0.5754], ["C", 0.8318, 0.0016, 0.5739], ["C", 0.6653, 0.1687, 0.5744], ["C", 0.8333, 0.504, 0.5753], ["C", 0.0009, 0.8378, 0.5748], ["C", 0.999, 0.3346, 0.5748], ["Si", 0.1666, 0.6672, 0.534], ["Si", 0.3334, 1.0, 0.534], ["Si", 0.1677, 0.1675, 0.5341], ["Si", 0.3339, 0.501, 0.5343], ["Si", 0.5002, 0.8337, 0.534], ["Si", 0.4999, 0.334, 0.5342], ["Si", 0.667, 0.667, 0.5345], ["Si", 0.8326, 0.9998, 0.5338], ["Si", 0.6661, 0.1667, 0.5339], ["Si", 0.8331, 0.5009, 0.5343], ["Si", 0.9999, 0.8337, 0.5341], ["Si", 0.9996, 0.3333, 0.534], ["C", 0.1667, 0.5, 0.5205], ["C", 0.3333, 0.8333, 0.5205], ["C", 0.1667, 1.0, 0.5205], ["C", 0.3333, 0.3333, 0.5205], ["C", 0.5, 0.6667, 0.5205], ["C", 0.5, 0.1667, 0.5205], ["C", 0.6667, 0.5, 0.5205], ["C", 0.8333, 0.8333, 0.5205], ["C", 0.6667, 1.0, 0.5205], ["C", 0.8333, 0.3333, 0.5205], ["C", 0.0, 0.6667, 0.5205], ["C", 0.0, 0.1667, 0.5205], ["Si", 0.1667, 0.5, 0.4799], ["Si", 0.3333, 0.8333, 0.4799], ["Si", 0.1667, 1.0, 0.4799], ["Si", 0.3333, 0.3333, 0.4799], ["Si", 0.5, 0.6667, 0.4799], ["Si", 0.5, 0.1667, 0.4799], ["Si", 0.6667, 0.5, 0.4799], ["Si", 0.8333, 0.8333, 0.4799], ["Si", 0.6667, 1.0, 0.4799], ["Si", 0.8333, 0.3333, 0.4799], ["Si", 0.0, 0.6667, 0.4799], ["Si", 0.0, 0.1667, 0.4799], ["C", 0.1667, 0.6667, 0.4664], ["C", 0.3333, 0.0, 0.4664], ["C", 0.1667, 0.1667, 0.4664], ["C", 0.3333, 0.5, 0.4664], ["C", 0.5, 0.8333, 0.4664], ["C", 0.5, 0.3333, 0.4664], ["C", 0.6667, 0.6667, 0.4664], ["C", 0.8333, 0.0, 0.4664], ["C", 0.6667, 0.1667, 0.4664], ["C", 0.8333, 0.5, 0.4664], ["C", 0.0, 0.8333, 0.4664], ["C", 0.0, 0.3333, 0.4664], ["Si", 0.1667, 0.6667, 0.4259], ["Si", 0.3333, 0.0, 0.4259], ["Si", 0.1667, 0.1667, 0.4259], ["Si", 0.3333, 0.5, 0.4259], ["Si", 0.5, 0.8333, 0.4259], ["Si", 0.5, 0.3333, 0.4259], ["Si", 0.6667, 0.6667, 0.4259], ["Si", 0.8333, 0.0, 0.4259], ["Si", 0.6667, 0.1667, 0.4259], ["Si", 0.8333, 0.5, 0.4259], ["Si", 0.0, 0.8333, 0.4259], ["Si", 0.0, 0.3333, 0.4259], ["C", 1.0, 0.5, 0.4125], ["C", 0.1667, 0.8333, 0.4125], ["C", 0.0, 0.0, 0.4125], ["C", 0.1667, 0.3333, 0.4125], ["C", 0.3333, 0.6667, 0.4125], ["C", 0.3333, 0.1667, 0.4125], ["C", 0.5, 0.5, 0.4125], ["C", 0.6667, 0.8333, 0.4125], ["C", 0.5, 1.0, 0.4125], ["C", 0.6667, 0.3333, 0.4125], ["C", 0.8333, 0.6667, 0.4125], ["C", 0.8333, 0.1667, 0.4125], ["Si", 1.0, 0.5, 0.3719], ["Si", 0.1667, 0.8333, 0.3719], ["Si", 0.0, 0.0, 0.3719], ["Si", 0.1667, 0.3333, 0.3719], ["Si", 0.3333, 0.6667, 0.3719], ["Si", 0.3333, 0.1667, 0.3719], ["Si", 0.5, 0.5, 0.3719], ["Si", 0.6667, 0.8333, 0.3719], ["Si", 0.5, 1.0, 0.3719], ["Si", 0.6667, 0.3333, 0.3719], ["Si", 0.8333, 0.6667, 0.3719], ["Si", 0.8333, 0.1667, 0.3719], ["C", 0.1667, 0.6667, 0.3583], ["C", 0.3333, 0.0, 0.3583], ["C", 0.1667, 0.1667, 0.3583], ["C", 0.3333, 0.5, 0.3583], ["C", 0.5, 0.8333, 0.3583], ["C", 0.5, 0.3333, 0.3583], ["C", 0.6667, 0.6667, 0.3583], ["C", 0.8333, 0.0, 0.3583], ["C", 0.6667, 0.1667, 0.3583], ["C", 0.8333, 0.5, 0.3583], ["C", 0.0, 0.8333, 0.3583], ["C", 0.0, 0.3333, 0.3583], ["H", 0.1667, 0.6667, 0.3354], ["H", 0.3333, 0.0, 0.3354], ["H", 0.1667, 0.1667, 0.3354], ["H", 0.3333, 0.5, 0.3354], ["H", 0.5, 0.8333, 0.3354], ["H", 0.5, 0.3333, 0.3354], ["H", 0.6667, 0.6667, 0.3354], ["H", 0.8333, 0.0, 0.3354], ["H", 0.6667, 0.1667, 0.3354], ["H", 0.8333, 0.5, 0.3354], ["H", 0.0, 0.8333, 0.3354], ["H", 0.0, 0.3333, 0.3354], ["Si", 0.998, 0.4944, 1.0], ["Si", 0.1679, 0.8282, 0.9997], ["Si", 0.0013, 0.9964, 0.001], ["Si", 0.1599, 0.3274, 0.0004], ["Si", 0.3314, 0.6596, 0.9978], ["Si", 0.3295, 0.17, 0.9986], ["Si", 0.5017, 0.5011, 0.9998], ["Si", 0.6662, 0.8325, 0.9983], ["Si", 0.497, 0.9989, 0.998], ["Si", 0.6671, 0.332, 0.0076], ["Si", 0.834, 0.6702, 0.998], ["Si", 0.8353, 0.1612, 0.9989], ["C", 0.1666, 0.6619, 0.0133], ["C", 0.3323, 0.0014, 0.0119], ["C", 0.1651, 0.1652, 0.0142], ["C", 0.3317, 0.4952, 0.0128], ["C", 0.4974, 0.8314, 0.0117], ["C", 0.4998, 0.3327, 0.0135], ["C", 0.6672, 0.6668, 0.0128], ["C", 0.8329, 0.9962, 0.0135], ["C", 0.6673, 0.1637, 0.0126], ["C", 0.8333, 0.5014, 0.0128], ["C", 0.0015, 0.8298, 0.0135], ["C", 0.9961, 0.3293, 0.0138], ["Si", 0.1674, 0.6658, 0.0535], ["Si", 0.3325, 0.9998, 0.0531], ["Si", 0.1662, 0.166, 0.0541], ["Si", 0.3329, 0.4997, 0.0535], ["Si", 0.4987, 0.8324, 0.0528], ["Si", 0.4993, 0.3332, 0.0546], ["Si", 0.6671, 0.6675, 0.0534], ["Si", 0.8334, 0.9992, 0.0536], ["Si", 0.6669, 0.1653, 0.0543], ["Si", 0.8339, 0.5014, 0.0544], ["Si", 1.0, 0.8327, 0.0537], ["Si", 0.9996, 0.3323, 0.0539], ["C", 0.1667, 0.5, 0.0674], ["C", 0.3333, 0.8333, 0.0674], ["C", 0.1667, 1.0, 0.0674], ["C", 0.3333, 0.3333, 0.0674], ["C", 0.5, 0.6667, 0.0674], ["C", 0.5, 0.1667, 0.0674], ["C", 0.6667, 0.5, 0.0674], ["C", 0.8333, 0.8333, 0.0674], ["C", 0.6667, 1.0, 0.0674], ["C", 0.8333, 0.3333, 0.0674], ["C", 0.0, 0.6667, 0.0674], ["C", 0.0, 0.1667, 0.0674], ["Si", 0.1667, 0.5, 0.108], ["Si", 0.3333, 0.8333, 0.108], ["Si", 0.1667, 1.0, 0.108], ["Si", 0.3333, 0.3333, 0.108], ["Si", 0.5, 0.6667, 0.108], ["Si", 0.5, 0.1667, 0.108], ["Si", 0.6667, 0.5, 0.108], ["Si", 0.8333, 0.8333, 0.108], ["Si", 0.6667, 1.0, 0.108], ["Si", 0.8333, 0.3333, 0.108], ["Si", 0.0, 0.6667, 0.108], ["Si", 0.0, 0.1667, 0.108], ["C", 0.1667, 0.6667, 0.1216], ["C", 0.3333, 0.0, 0.1216], ["C", 0.1667, 0.1667, 0.1216], ["C", 0.3333, 0.5, 0.1216], ["C", 0.5, 0.8333, 0.1216], ["C", 0.5, 0.3333, 0.1216], ["C", 0.6667, 0.6667, 0.1216], ["C", 0.8333, 0.0, 0.1216], ["C", 0.6667, 0.1667, 0.1216], ["C", 0.8333, 0.5, 0.1216], ["C", 0.0, 0.8333, 0.1216], ["C", 0.0, 0.3333, 0.1216], ["Si", 0.1667, 0.6667, 0.1621], ["Si", 0.3333, 0.0, 0.1621], ["Si", 0.1667, 0.1667, 0.1621], ["Si", 0.3333, 0.5, 0.1621], ["Si", 0.5, 0.8333, 0.1621], ["Si", 0.5, 0.3333, 0.1621], ["Si", 0.6667, 0.6667, 0.1621], ["Si", 0.8333, 0.0, 0.1621], ["Si", 0.6667, 0.1667, 0.1621], ["Si", 0.8333, 0.5, 0.1621], ["Si", 0.0, 0.8333, 0.1621], ["Si", 0.0, 0.3333, 0.1621], ["C", 1.0, 0.5, 0.1754], ["C", 0.1667, 0.8333, 0.1754], ["C", 0.0, 0.0, 0.1754], ["C", 0.1667, 0.3333, 0.1754], ["C", 0.3333, 0.6667, 0.1754], ["C", 0.3333, 0.1667, 0.1754], ["C", 0.5, 0.5, 0.1754], ["C", 0.6667, 0.8333, 0.1754], ["C", 0.5, 1.0, 0.1754], ["C", 0.6667, 0.3333, 0.1754], ["C", 0.8333, 0.6667, 0.1754], ["C", 0.8333, 0.1667, 0.1754], ["Si", 1.0, 0.5, 0.2161], ["Si", 0.1667, 0.8333, 0.2161], ["Si", 0.0, 0.0, 0.2161], ["Si", 0.1667, 0.3333, 0.2161], ["Si", 0.3333, 0.6667, 0.2161], ["Si", 0.3333, 0.1667, 0.2161], ["Si", 0.5, 0.5, 0.2161], ["Si", 0.6667, 0.8333, 0.2161], ["Si", 0.5, 1.0, 0.2161], ["Si", 0.6667, 0.3333, 0.2161], ["Si", 0.8333, 0.6667, 0.2161], ["Si", 0.8333, 0.1667, 0.2161], ["C", 0.1667, 0.6667, 0.2296], ["C", 0.3333, 0.0, 0.2296], ["C", 0.1667, 0.1667, 0.2296], ["C", 0.3333, 0.5, 0.2296], ["C", 0.5, 0.8333, 0.2296], ["C", 0.5, 0.3333, 0.2296], ["C", 0.6667, 0.6667, 0.2296], ["C", 0.8333, 0.0, 0.2296], ["C", 0.6667, 0.1667, 0.2296], ["C", 0.8333, 0.5, 0.2296], ["C", 0.0, 0.8333, 0.2296], ["C", 0.0, 0.3333, 0.2296], ["H", 0.1667, 0.6667, 0.2526], ["H", 0.3333, 0.0, 0.2526], ["H", 0.1667, 0.1667, 0.2526], ["H", 0.3333, 0.5, 0.2526], ["H", 0.5, 0.8333, 0.2526], ["H", 0.5, 0.3333, 0.2526], ["H", 0.6667, 0.6667, 0.2526], ["H", 0.8333, 0.0, 0.2526], ["H", 0.6667, 0.1667, 0.2526], ["H", 0.8333, 0.5, 0.2526], ["H", 0.0, 0.8333, 0.2526], ["H", 0.0, 0.3333, 0.2526], ["O", 0.0292, 0.6809, 0.9152], ["O", 0.1559, 0.0175, 0.7921], ["O", 0.822, 0.1553, 0.6227], ["Sc", 0.3203, 0.4028, 0.9399], ["Sc", 0.9186, 0.4107, 0.8161], ["O", 0.3287, 0.321, 0.7911], ["O", 0.3359, 0.2044, 0.9645], ["Sc", 0.3108, 0.8448, 0.6547], ["O", 0.8854, 0.8015, 0.6805], ["O", 0.2999, 0.7572, 0.8755], ["O", 0.9686, 0.941, 0.91], ["O", 0.3518, 0.2235, 0.7333], ["Sc", 0.9055, 0.883, 0.7709], ["O", 0.9255, 0.3557, 0.8595], ["O", 0.1683, 0.8122, 0.9647], ["O", 0.8271, 0.0992, 0.6752], ["O", 0.8475, 0.6866, 0.625], ["O", 0.5809, 0.553, 0.7651], ["O", 0.5018, 0.5053, 0.6244], ["Sc", 0.5467, 0.0403, 0.8022], ["O", 0.0121, 0.9944, 0.9661], ["Sc", 0.9926, 0.1332, 0.9395], ["Sc", 0.0657, 0.3007, 0.8835], ["O", 0.629, 0.0473, 0.7629], ["O", 0.1059, 0.6156, 0.826], ["Sc", 0.1892, 0.1654, 0.763], ["Ca", 0.1823, 0.5318, 0.7161], ["O", 0.4822, 0.1875, 0.8071], ["O", 0.6406, 0.8346, 0.6884], ["Ca", 0.0085, 0.753, 0.7133], ["Ca", 0.5322, 0.9066, 0.7242], ["O", 0.9766, 0.4064, 0.7735], ["Sc", 0.8431, 0.1804, 0.7671], ["O", 0.5782, 0.1072, 0.8972], ["Ca", 0.6606, 0.6789, 0.6565], ["O", 0.9888, 0.4873, 0.9655], ["Sc", 0.567, 0.3674, 0.7813], ["O", 0.9834, 0.1132, 0.7775], ["Ca", 0.6515, 0.985, 0.9327], ["O", 0.41, 0.212, 0.6788], ["O", 0.8921, 0.171, 0.7259], ["Sc", 0.2859, 0.1561, 0.8224], ["Sc", 0.8686, 0.2917, 0.6978], ["O", 0.5302, 0.9593, 0.8431], ["Sc", 0.1415, 0.0546, 0.8862], ["O", 0.9555, 0.509, 0.7157], ["Sc", 0.9916, 0.1794, 0.6476], ["Sc", 0.1661, 0.5208, 0.6455], ["O", 0.3525, 0.1672, 0.6234], ["Sc", 0.8698, 0.5009, 0.7577], ["O", 0.887, 0.1807, 0.906], ["O", 0.1832, 0.8983, 0.6805], ["O", 0.6638, 0.8387, 0.6237], ["Ca", 0.6543, 0.6696, 0.9331], ["O", 0.1662, 0.3443, 0.6234], ["O", 0.4994, 0.9995, 0.6236], ["O", 0.236, 0.6652, 0.6773], ["Sc", 0.5276, 0.1745, 0.6507], ["Ca", 0.3396, 0.329, 0.6506], ["Ca", 0.4558, 0.1486, 0.9349], ["O", 0.5758, 0.5183, 0.6961], ["O", 0.9638, 0.722, 0.7614], ["Sc", 0.3878, 0.9722, 0.8773], ["O", 0.494, 0.9882, 0.6766], ["O", 0.0626, 0.366, 0.6759], ["O", 0.5848, 0.7914, 0.8976], ["O", 0.6949, 0.3031, 0.681], ["Sc", 0.5516, 0.3327, 0.7102], ["O", 0.3172, 0.6356, 0.9627], ["Sc", 0.9404, 0.0847, 0.8227], ["O", 0.8366, 0.1455, 0.9642], ["Sc", 0.0338, 0.8932, 0.6496], ["O", 0.4046, 0.6539, 0.7379], ["O", 0.2524, 0.0028, 0.851], ["O", 0.1411, 0.3121, 0.9653], ["O", 0.4506, 0.4968, 0.9071], ["Sc", 0.1408, 0.6191, 0.9409], ["Ca", 0.8278, 0.4968, 0.6508], ["Sc", 0.3986, 0.6272, 0.8868], ["O", 0.6635, 0.3323, 0.6229], ["O", 0.269, 0.0044, 0.908], ["Ca", 0.0574, 0.5972, 0.8754], ["O", 0.6666, 0.8329, 0.9636], ["Ca", 0.6697, 0.8174, 0.8503], ["O", 0.1772, 0.4999, 0.9039], ["Sc", 0.6494, 0.9674, 0.6536], ["O", 0.1702, 0.2307, 0.9107], ["O", 0.0582, 0.9929, 0.7309], ["Sc", 0.8684, 0.9732, 0.7048], ["Sc", 0.0249, 0.8344, 0.9387], ["O", 0.3286, 0.6846, 0.6234], ["O", 0.5018, 0.4987, 0.9648], ["O", 0.164, 0.8395, 0.6238], ["Sc", 0.7503, 0.1528, 0.8712], ["O", 0.0945, 0.1033, 0.6735], ["O", 0.668, 0.3504, 0.7456], ["Sc", 0.337, 0.7503, 0.8333], ["O", 0.3624, 0.8429, 0.7948], ["O", 0.5082, 0.0182, 0.9635], ["Ca", 0.4019, 0.5614, 0.7871], ["O", 0.4302, 0.6333, 0.8394], ["Sc", 0.5869, 0.652, 0.7285], ["Ca", 0.133, 0.7993, 0.7972], ["O", 0.8363, 0.8739, 0.811], ["O", 0.7735, 0.4559, 0.7989], ["O", 0.8425, 0.6838, 0.963], ["O", 0.1316, 0.1868, 0.8488], ["O", 0.8053, 0.1816, 0.8114], ["O", 0.7596, 0.8485, 0.7399], ["Sc", 0.2248, 0.0832, 0.7011], ["O", 0.8322, 0.0367, 0.8581], ["O", 0.0013, 0.5035, 0.6233], ["O", 0.9973, 0.017, 0.622]]}, "definitions": "The barrier for holes is the channel's valence edge less the insulator's, and that for electrons is the insulator's conduction edge less the channel's. By our own rule, the glass's valence edge passes over one filled level for every 20 anions, which in oxides usually puts it 0.2 to 0.7 eV under the highest, and with nitrogen can put it further. Its conduction edge passes over up to as many empty levels that are spread over fewer than ten atoms.", "run_times": ["r²SCAN and HSE06 on the channel's crystal (8 atoms): 8 s on 16 vCPUs (Intel Xeon).", "melt, quench and vibrations of the glass with PET-MAD, 6 runs (108 atoms): 1,575 to 2,418 s each on 4 vCPUs (AMD EPYC, Intel Xeon).", "r²SCAN relaxation of the glass in the DFT code, 6 runs (108 atoms): 128 to 762 s each on 16 vCPUs (AMD EPYC, Intel Xeon).", "levels of the glass in the DFT code, once with HSE06 and twice with dielectric-dependent PBE0, 6 runs (108 atoms): 433 to 566 s each on 16 vCPUs (AMD EPYC, Intel Xeon).", "melt and quench of the insulator on the channel with PET-MAD, 10 runs (281 atoms): 649 to 3,002 s each on 16 vCPUs (AMD EPYC, Intel Xeon).", "r²SCAN relaxation of the stack in the DFT code, 10 runs (377 atoms): 281 to 489 s each on 16 vCPUs (Intel Xeon)."]}